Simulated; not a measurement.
{"formula": "Cd4ZnS5", "space_group": "R3m", "property": "point defect", "of": {"defect": "interstitial Cd"}, "method": {"name": "HSE06 supercell at one k-point, with the atoms held where r²SCAN left them after a search in PBEsol, and corrected for its size", "program": "VASP 6.6.1, with our DFT code for the band gap and the permittivities, and pydefect 0.10.1 for the correction", "known_error": "This sort of defect wasn't checked systematically, but donors' levels deeper than 0.1 eV were 0.3 eV from measured ones on average, and anion vacancies' 0.5 eV."}, "notes": ["Charges from +2 to 0 were calculated, in a supercell of 70 atoms whose images lie 10.8 Å apart. There, at one mean-value k-point, away from Γ, VASP relaxed eight defect structures with PBEsol, and then, with r²SCAN, the best at each charge that the defect held. A relaxation stops, often at its first step in the second functional, once it is predicted to gain under 4 meV more in the first or 8 meV in the second, and that gain is counted. One that runs out of steps may have up to 50 meV left. The size correction (after Kumagai and Oba) uses a static permittivity of 8.9 to 9.4 by axis.", "Only its likeliest places were calculated, so a lower one may have been missed. Only the nearest neighbours are listed, so longer bonds may be left out.", "The remaining notes are on the crystal's structure and ground state.", "The gap in r²SCAN is typically 20 to 30% too narrow, by our tests."], "caution": "Some of these results are doubtful; see the notes after them.", "structure": {"cell": {"a": 4.078, "c": 50.371}, "sites": [["Cd", "3a", 0, 0, 0], ["Cd", "3a", 0, 0, 0.1963], ["Cd", "3a", 0, 0, 0.4019], ["Cd", "3a", 0, 0, 0.5981], ["Zn", "3a", 0, 0, 0.7988], ["S", "3a", 0, 0, 0.0503], ["S", "3a", 0, 0, 0.2465], ["S", "3a", 0, 0, 0.4524], ["S", "3a", 0, 0, 0.6484], ["S", "3a", 0, 0, 0.8449]], "relaxed_in": "r²SCAN", "starting_structure": "a calculated one from the Alexandria database"}, "values": {"host_band_gap_eV": 2.2, "stable_charges": null, "transition_levels": [{"charges": "+2/+1", "above_valence_band_eV": null, "below_conduction_band_eV": null}, {"charges": "+1/0", "above_valence_band_eV": null, "below_conduction_band_eV": null}]}, "ground_state": {"method": "r²SCAN", "program": "our DFT code", "energy_above_hull_meV_per_atom": 24, "magnetic_order": "none"}, "notes_on_the_results": {"notes": ["VASP then ran HSE06 on two of the defect's structures and on the perfect cell, with the atoms held. Those are the states that were stable in r²SCAN or might become so, and the hybrid hasn't tested any other charge. The valence-band top is the perfect cell's highest level, moved by r²SCAN's step from its k-point to the true top, and the gap of 2.2 eV is HSE06's by our DFT code.", "As the Fermi level rises through the gap, the defect's charge seems to go from +2 to +1, then 0. (+2/+1) isn't settled: at a charge of +1, the search for a trapped electron found only one that has at most a quarter of its orbital on any one atom, and whose depth this method can't give. Such a carrier can still be a small polaron that one atom shares with its neighbours. By r²SCAN or r²SCAN+rVV10, with the self-interaction taken out, most that we examined had over two thirds of their orbital on seven atoms. (+1/0) isn't settled: at a charge of +1, the search for a trapped electron found only one that has at most a quarter of its orbital on any one atom, and whose depth this method can't give. It isn't known whether the defect can turn negative.", "Counting from the valence-band top, the study from r²SCAN's energies, in the same gap, has (+2/0) unsettled at 2.01 eV. Not all of that study's levels are settled.", "At a charge of +2, it has 4 S at 2.49 to 2.63 Å.", "These further numbers aren't settled. By HSE06's own states, at +2 and 0, (+2/0) lies 0.05 eV below the conduction-band bottom."]}, "run_times": {"this_property": ["Our DFT code, r²SCAN single point (10 atoms, 49 k-points): 5 s on 4 vCPUs (AMD EPYC 9R45).", "Our DFT code, HSE06 single point (10 atoms, 49 k-points): 45 s on 16 vCPUs (AMD EPYC).", "Our DFT code, r²SCAN single point with band energies (10 atoms, 100 k-points, bands at 4 k-points): 14 s on 4 vCPUs (Intel Xeon 6975P-C).", "Our DFT code, r²SCAN DFPT Γ-point phonons, permittivity and Born charges with their ground state (10 atoms, 100 k-points, further k-points of its own for the field's response): 55 s on 16 vCPUs (AMD EPYC).", "pydefect, finite-size charge corrections, 12 runs: 2 to 5 s each on 4 vCPUs, summing to 34 s.", "Its runs, timed or not, include those on the perfect crystal, and the semilocal search for the defect's structures."]}}